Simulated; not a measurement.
{"formula": "OsBeSi", "space_group": "I4mm", "property": "effective masses", "method": {"name": "r²SCAN without spin–orbit coupling or phonons, as the bare bands' conductivity masses, averaged over each edge's carriers at 300 K", "program": "The DFT code and BoltzTraP2 26.3.1", "known_error": "We have no test on the edges of a gap that may lie between d levels, whose masses depend strongly on the functional."}, "notes": ["A carrier's mass is the harmonic mean over directions.", "The distance to the next band is the least at one k-point, among the states within 0.1 eV of the edge.", "Coordinates of k are in the reciprocal axes of the conventional cell.", "The remaining notes are on the crystal's structure and ground state.", "In an intermetallic compound, boride, carbide or silicide of a transition metal, the gap in r²SCAN can be too wide as well as too narrow."], "caution": "Some of these results are doubtful; see the notes after them.", "values": {"electron_mass_mₑ": 0.54, "electron_masses_by_direction_mₑ": {"in the ab plane": 0.67, "along c": 0.38}, "electron_density_of_states_mass_mₑ": 1.4, "effective_density_of_conduction_states_at_300_K_per_cm3": 4.1e+19, "conduction_bottom_at": "near k = (0.26, 0.26, 1)", "distance_to_the_next_conduction_band_eV": 2.27, "hole_mass_mₑ": 0.31, "hole_masses_by_direction_mₑ": {"in the ab plane": 0.47, "along c": 0.18}, "hole_density_of_states_mass_mₑ": 0.86, "effective_density_of_valence_states_at_300_K_per_cm3": 2e+19, "valence_top_at": "near k = (0.2, 0.2, 0)", "distance_to_the_next_valence_band_eV": 2.02}, "structure": {"cell": {"a": 2.988, "c": 7.591}, "sites": [["Os", "2a", 0, 0, 0], ["Be", "2a", 0, 0, 0.3363], ["Si", "2a", 0, 0, 0.6712]], "relaxed_in": "r²SCAN", "starting_structure": "a calculated one, made by putting other elements into a structure from the Materials Project or the Crystallography Open Database and relaxing it with the learned potential PET-OMat"}, "ground_state": {"method": "r²SCAN", "program": "dft", "energy_above_hull_meV_per_atom": 7, "magnetic_order": "none"}, "notes_on_the_results": {"notes": ["The gap of these bands, 0.65 eV, is well under HSE06's with spin–orbit coupling, 1.17, but HSE06 can overstate the gaps of such compounds, so either may be the nearer.", "The remaining notes are on the crystal's structure and ground state.", "The crystal lies 7 meV per atom above another structure of this formula, one from our own calculations in space group Fdd2."]}, "run_times": {"this_property": ["r²SCAN single point with band energies, 5 runs (3 atoms, 800 k-points): from 7 s (bands at 153 k-points) to 8 s (bands at 320 k-points) on 4 vCPUs (Intel Xeon), summing to 38 s.", "BoltzTraP2, band interpolation and Boltzmann transport (3 atoms, 2 bands, 643 irreducible k-points): 14 s on 4 vCPUs (AMD EPYC).", "Together these used 3.5 vCPU-minutes."]}}